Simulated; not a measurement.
{"formula": "NaAg2Cd4", "space_group": "I4/mmm", "property": "Bader charges", "method": {"name": "r²SCAN, with Bader's analysis of the density", "program": "our DFT code", "known_error": "In our tests on over 100 crystals, our DFT code's and VASP's mean charges of an element differed by 0.01 e in the median, and by about 0.3 e at most, in perchlorates, where our DFT code's match a calculation with all the electrons."}, "notes": ["A Bader charge is not an oxidation state: in a salt it's usually smaller, and in an alloy it also counts how the atoms share the space.", "Our own script averages the atoms' charges, and gives any maximum of the density on a bond between two like atoms of a non-metal or metalloid to those atoms.", "Electrons between the atoms, as in an electride, count as an atom's unless the density has a maximum there."], "values": {"mean_charges_e": {"Na": 0.81, "Ag": -0.27, "Cd": -0.07}, "mean_basin_volumes_Å3": {"Na": 9.8, "Ag": 21.0, "Cd": 24.1}}, "structure": {"cell": {"a": 7.261, "c": 5.631}, "sites": [["Na", "2a", 0, 0, 0], ["Ag", "4d", 0, 0.5, 0.25], ["Cd", "8h", 0.3007, 0.3007, 0]], "relaxed_in": "r²SCAN", "starting_structure": "a calculated one from the Alexandria database"}, "ground_state": {"method": "r²SCAN", "program": "our DFT code", "energy_above_hull_meV_per_atom": 24, "magnetic_order": "none"}, "run_times": {"this_property": ["Our DFT code, r²SCAN single point with Bader charges (7 atoms, 9×9×9 k-mesh): 21 s on 4 vCPUs (Intel Xeon)."]}}